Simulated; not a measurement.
{"title": "A matched pair for the selective deposition of Ru: Ru(EtCp)₂, with BuSH as the inhibitor, on Mo(110) and on SiOCH", "precursor": "Ru(EtCp)₂ [bis(ethylcyclopentadienyl)ruthenium]", "inhibitor": "BuSH [butanethiol]", "co-reactant": "H₂ [hydrogen]", "series": ["Selective deposition: Ru(EtCp)₂ [bis(ethylcyclopentadienyl)ruthenium], after BuSH [butanethiol], on two surfaces. The first is each member in turn, and the second is methylated amorphous SiO₂ (a model of SiOCH), with 2.8 Si–CH₃ and 1.4 OH per nm²", "Selective deposition: Ru(EtCp)₂ [bis(ethylcyclopentadienyl)ruthenium], after each inhibitor, on two surfaces. The first is bare Mo(110), and the second is methylated amorphous SiO₂ (a model of SiOCH), with 2.8 Si–CH₃ and 1.4 OH per nm²"], "method": "Plane-wave PAW DFT, on periodic slabs. Learned potentials quenched any glass and proposed the poses and paths, and r²SCAN+rVV10 refined the lowest, so it gives the structures, bond lengths and charges. The other functionals' energies are single points on those structures, with hybrids only where the slab has a gap. A lower pose or path may exist, and only a few sorts of first reaction were searched. On a layer those were up to three sorts at what is left of the surface, and one attack on the inhibitor.", "known_errors": "Such calculations failed our test of whether they predict a measured selectivity. A kinetic rule, which we fixed beforehand, turned their energies into a call of growth on one surface, on the other, or with no selectivity. It was right for 22 of 50 published cases (44%), where always saying “no selectivity” is right for 25. Of the 25 selective cases it got 6 and had 3 backwards, and it called 9 of the other 25 selective. Where all the functionals agreed it was right for 19 of 38. On 24 further cases it got 11, as does that same guess. This tests the slabs, the energies and that rule together, and says nothing of any one energy's accuracy. The simpler comparisons of rates that are given here weren't tested themselves, and neither they nor the methods' agreement should be read as a forecast of whether or where a film grows. Each surface is one small, ideal patch, which is taken to stay as it is. A rate is that of the most reactive site that was found, however scarce, so a face with few such sites can seem as reactive as one with many. Steps, grain boundaries, dirt, later reactions, the precursor's decomposition in the gas and the growth of nuclei are left out, so a ratio of first steps' rates isn't a film's selectivity. This method's transition states missed our check against measurements: r²SCAN+rVV10 put 18 of 19, mostly of small molecules on silicon and metals, lower against the gas than experiments do, and was off by 0.38 eV on average (76% of their mean size, or 3.7 decades in a rate at 250 °C), and rev-vdW-DF2 by 0.30 eV (59%). A second check judged r²SCAN+rVV10's mean errors by pass marks that we fixed beforehand. Its measurements are mostly of small molecules, and its desorptions mostly of weakly bound ones, near 200 K. The 55 free-energy barriers to desorption from metals were 22% off, mostly too high, which passes, but is no better than guessing one value for all (rev-vdW-DF2 was 30% off, mostly too low, and misses). Without Au and Ag r²SCAN+rVV10's error is 32%, which would miss. The 31 on bare oxides and graphite were 18% off, which passes (rev-vdW-DF2 was 29% off, and misses). The 20 prefactors of desorption were 1.5 decades off, mostly too high, which only just passes, but is no better than guessing one value for all. The 16 free-energy barriers to a first reaction on metals were 26% off, mostly too low, which misses (rev-vdW-DF2 was 26% off, mostly too low, and misses). The 14 free-energy barriers to a layer's decomposition on metals were 51% off, mostly too high, which misses, and is no better than guessing one value for all (rev-vdW-DF2 was 50% off, and misses). The worst was four times too high, in a perfect layer that left its fragments no free site, and 3 more layers gave no value. The 10 chances that a precursor reacts at a collision were 4.2 decades off, too high in 8, which misses, and is no better than guessing one value for all (rev-vdW-DF2 was 4.0 decades off, too high in 8, and misses). About half of those references are our estimates from the dose that saturates a face, whereas the calculation is for its best site. The 12 chances that H₂ or CH₄ reacts at a collision with a metal were 1.6 decades off, too high in 12, which passes (rev-vdW-DF2 was 1.0 decades off, too high in 10, and passes). The 43 full layers' densities were 27% off, which misses. On metals the outcome was right for 42 of 43 molecules that react on heating, and 18 of 27 that leave whole, which misses. Another 5 of its slowest cases hadn't ended. No rate was checked for a precursor of Mo, Ru or Hf, on a native oxide, or for any precursor on a layer. The SiOCH slab may not be in its lowest form. ", "definitions": "Energies are electronic ones, in eV, with no zero-point term. A binding energy, a top and a reaction energy count from the surface and the molecule apart, and are negative where they lie lower. A reaction's top is its highest saddle, or what stands in for one, and its products may lie higher still. Its barrier is that top above the whole molecule's bound state, as it's given. No barrier was searched between that state and the gas or a path's start, so the desorption barrier is taken as the binding's size. A reaction's values are those of the site where its path was followed, and its product may lie lower at another. A table of the fastest reaction's rates takes each method's own fastest at each temperature. But on a layer each reaction's way in from the gas was followed too, and gives the top where it's the harder step. A layer's loss counts from the intact layer, with any co-reactant apart. It's that of one of the better-held molecules, so a weaker one may go sooner, and the last ones later. A method that has no value for it is given r²SCAN+rVV10's in the fates. Those and the uptakes are a freshly dosed layer's, before any co-reactant. A star marks what is bound to the surface, and ·H a molecule or ligand that has taken up a hydrogen.", "rates": {"about": "Rates are by transition-state theory, from each named method's energies on r²SCAN+rVV10's structures, with a value for each temperature. The spread is the range of the methods' logarithms. rev-vdW-DF2 and optB88-vdW are close kin, so their agreement shows little. Gases are ideal, with their translation, rigid rotation, symmetry number and spin. Calculated vibrations are r²SCAN+rVV10's harmonic ones, of the whole molecule and of the surface's light atoms that it engages. A small imaginary one counts as real, and any under 50 cm⁻¹ is raised to that. Estimated vibrations come from a rule of ours, which turns a gas's rigid motions into soft vibrations and is fitted to calculated ones, so their prefactors are only typical ones. On 919 calculated states, most of them outside that fit, it misses the free energy's thermal part by 12% on average (about 13-fold in a rate at 280 °C), and by far more with bulky ligands, so it's shifted to match a like calculated state where there is one. For a bulky precursor that is bonded or reacting on an insulator's layer, that shift instead comes from fits of ours to how tightly its structure is held, made on about 4,000 calculated states. With each face left out in turn, they miss those states' thermal part by 5% on average (about threefold in a rate at 250 °C). They're less sure in the most crowded states, and at a top that is no saddle. On a conductor's layer the same fits are used, and are less sure, since they were made on insulators. They're corrected there by half of their mean miss on the clean face, for that precursor or else for others. Every site is taken to cover 0.2 nm², to match the calculated one, to ignore its neighbours and to trap each molecule that strikes it while it's empty. Desorption follows from that by detailed balance. “At once” marks a constant over kT/h, about 10¹³ s⁻¹, where this theory fails and no spread is given. A reaction's rate is how fast an unreacted site is converted for good, if that were its only reaction. A product can fall back until its by-product leaves, or until a further step uses it up, which is assumed to take a second. Only the time that a site spends unreacted is counted, so a rate can exceed that step's. A layer's group that leaves as a molecule counts as lost only once it's in the gas. An H atom that splits off an arriving molecule on a metal is assumed not to return. The rate includes the wait for a molecule, so it can't exceed the collisions, and methods that all reach that limit may still differ on the barrier. Tunnelling, other conformers and a weakly bound molecule's free gliding are left out, so the spread isn't the whole error. These are single steps on an ideal face, and not rates of growth.", "celsius": [150, 250, 350], "pressures_Pa": {"precursor": 10, "inhibitor": 100, "co-reactant": 100}}, "surfaces": {"Mo(110)": {"is": "bare Mo(110)", "work_function_eV": {"r²SCAN+rVV10": 4.74}}, "SiOCH": {"is": "methylated amorphous SiO₂ (a model of SiOCH), with 2.8 Si–CH₃ and 1.4 OH per nm²", "note": "This is one patch of 1.5 nm² of one glass, whose sites differ from each other and from other patches'. It has strained small rings, and hollows about 5 Å deep. Its methyls are all on top, where a real low-k film also has them inside, and often pores.", "slab's_band_edges_from_the_vacuum_eV": {"r²SCAN+rVV10": {"highest_filled": -7.73, "lowest_empty": -1.43}, "HSE06-D3(BJ)": {"highest_filled": -8.57, "lowest_empty": -1.24}}}}, "precursor_on_the_clean_surfaces": {"SiOCH": {"cell": "1.45 nm², 109 atoms before the gas, 1×1 k-points and 540 eV", "whole_molecule": {"held_by": "no bond or hydrogen bond, going by distances", "shortest_distances_Å": {"its C to the face's H": 2.1}, "bader_charge_of_the_bound_molecule_e": 0.03, "binding_energy_eV": {"r²SCAN+rVV10": -0.84, "rev-vdW-DF2": -0.77, "optB88-vdW": -1.1, "HSE06-D3(BJ)": -0.97, "ωB97M-V": -0.9, "spread": "0.33 eV (39%)"}, "vibrations": "calculated", "desorption": {"log10_prefactor_per_second_at_250_C": 17.3, "log10_rate_constant_per_second": {"r²SCAN+rVV10": [8.6, 10.3, 11.4], "rev-vdW-DF2": [9.3, 10.9, 11.9], "optB88-vdW": [5.5, 7.8, 9.3], "HSE06-D3(BJ)": [7.0, 9.0, 10.3], "ωB97M-V": [7.8, 9.6, 10.8], "spread": [3.8, 3.1, 2.6]}}}, "fastest_reaction_by_r²SCAN+rVV10_at_250_C": {"equation": "O–H* + Ru(EtCp)₂ → O–Ru(EtCp)* + EtCpH", "doubts": ["Some of these results are doubtful; see the notes after them."], "sort": "exchange of its EtCp with the face's O–H", "lengths_at_its_top_Å": {"O–H, parting": 1.24, "H–C, forming": 1.35, "Ru–O, forming": 2.17}, "reaction_energy_with_the_by_product_in_the_gas_eV": {"r²SCAN+rVV10": 1.98, "rev-vdW-DF2": 1.89, "optB88-vdW": 1.57, "HSE06-D3(BJ)": 1.96, "ωB97M-V": 2.02, "spread": "0.45 eV (23%)"}, "desorption_barrier_of_the_by_product_eV": {"r²SCAN+rVV10": 1.73, "rev-vdW-DF2": 1.62, "optB88-vdW": 1.71, "HSE06-D3(BJ)": 1.57, "ωB97M-V": 1.57, "spread": "0.16 eV (9%)"}, "vibrations": "calculated", "log10_prefactor_per_second_at_250_C": 12.2, "notes_on_the_results": {"doubts": ["A stretch of its way has no located saddle, and a higher one may lie there."]}}}}, "inhibitor_on_the_clean_surfaces": {"Mo(110)": {"cell": "1.12 nm², 64 atoms before the gas, 3×3 k-points and 510 eV", "whole_molecule": {"held_by": "2 bonds between its S and the face's Mo", "shortest_distances_Å": {"its S to the face's Mo": 2.42}, "bader_charge_of_the_bound_molecule_e": -0.24, "binding_energy_eV": {"r²SCAN+rVV10": -2.05, "rev-vdW-DF2": -1.85, "optB88-vdW": -1.84, "spread": "0.21 eV (10%)"}, "vibrations": "calculated", "desorption": {"log10_prefactor_per_second_at_250_C": 18.1, "log10_rate_constant_per_second": {"r²SCAN+rVV10": [-5.5, -0.9, 2.1], "rev-vdW-DF2": [-3.1, 1.0, 3.7], "optB88-vdW": [-2.9, 1.1, 3.8], "spread": [2.6, 2.0, 1.7]}}}, "fastest_reaction_by_r²SCAN+rVV10_at_250_C": {"equation": "BuSH → SBu* + H*, by S–H scission", "sort": "scission of its S–H bond", "lengths_at_its_top_Å": {"S–H, parting": 1.41}, "bader_charge_of_the_gas's_atoms_at_its_end_e": -1.1, "reaction_energy_eV": {"r²SCAN+rVV10": -3.78, "rev-vdW-DF2": -3.44, "optB88-vdW": -3.4, "spread": "0.38 eV (10%)"}, "vibrations": "calculated", "log10_prefactor_per_second_at_250_C": 12.3}, "other_reactions": [{"equation": "BuSH → C₄H₉S* + H*", "r²SCAN+rVV10": {"reaction_energy_eV": -3.77}}, {"equation": "BuSH → C₄H₉S* + H*, by C–H scission", "r²SCAN+rVV10": {"reaction_energy_eV": -2.39}}]}, "SiOCH": {"cell": "1.45 nm², 109 atoms before the gas, 1×1 k-points and 540 eV", "whole_molecule": {"held_by": "1 hydrogen bond between its S and the face's H and 1 hydrogen bond between its H and the face's O", "shortest_distances_Å": {"its S to the face's H": 2.22, "its H to the face's O": 2.27}, "bader_charge_of_the_bound_molecule_e": 0.06, "binding_energy_eV": {"r²SCAN+rVV10": -0.76, "rev-vdW-DF2": -0.75, "optB88-vdW": -0.96, "HSE06-D3(BJ)": -0.87, "ωB97M-V": -0.77, "spread": "0.21 eV (28%)"}, "vibrations": "calculated", "desorption": {"log10_prefactor_per_second_at_250_C": 16.9, "log10_rate_constant_per_second": {"r²SCAN+rVV10": [9.3, 10.8, 11.7], "rev-vdW-DF2": [9.4, 10.8, 11.8], "optB88-vdW": [6.8, 8.8, 10.1], "HSE06-D3(BJ)": [7.9, 9.6, 10.8], "ωB97M-V": [9.1, 10.6, 11.6], "spread": [2.6, 2.0, 1.7]}}}, "fastest_reaction_by_r²SCAN+rVV10_at_250_C": {"equation": "OH* + BuSH → SBu* + H₂O", "sort": "condensation of its S–H with the face's O–H group", "lengths_at_its_top_Å": {"S–H, parting": 1.76, "Si–O, parting": 1.8, "H–O, forming": 1.11, "Si–S, forming": 2.4}, "reaction_energy_with_the_by_product_in_the_gas_eV": {"r²SCAN+rVV10": 0.29, "rev-vdW-DF2": 0.25, "optB88-vdW": 0.14, "HSE06-D3(BJ)": 0.13, "ωB97M-V": 0.24, "spread": "0.16 eV (55%)"}, "desorption_barrier_of_the_by_product_eV": {"r²SCAN+rVV10": 0.32, "rev-vdW-DF2": 0.26, "HSE06-D3(BJ)": 0.26, "ωB97M-V": 0.28}, "vibrations": "calculated and estimated", "log10_prefactor_per_second_at_250_C": 11.5}, "other_reactions": [{"equation": "BuSH → SBu* + H*, by S–H scission, opening one of the face's Si–O bonds", "r²SCAN+rVV10": {"reaction_energy_eV": -0.4}, "notes_on_the_results": {"doubts": ["At 250 °C its product mostly falls back."]}}]}}, "inhibitor_layers": {"Mo(110)": {"form": "a layer of C₄H₉S from BuSH, held by S–Mo bonds (BuSH → C₄H₉S* + ½ H₂)", "molecules_in_the_cell": 9, "molecules_per_nm2": 5.9, "height_Å": 7.8, "bonds_to_the_face": {"S–Mo": {"for_each_molecule": 3.0, "mean_Å": 2.52}}, "share_of_the_face_hidden_from_above": 1.0, "widest_opening_from_above_Å": 0.0, "widest_opening_with_one_missing_Å": 0.5, "energy_of_adding_the_first_eV": {"r²SCAN+rVV10": -3.02, "rev-vdW-DF2": -2.81, "optB88-vdW": -2.8, "spread": "0.22 eV (7%)"}, "loss_by_heat": {"equation": "C₄H₉S* → C₄H₉* + S*", "doubts": ["Some of these results are doubtful; see the notes after them."], "reaction_energy_eV": {"r²SCAN+rVV10": -0.21, "rev-vdW-DF2": -0.24, "optB88-vdW": -0.14, "spread": "0.10 eV (48%)"}, "vibrations": "calculated and estimated", "notes_on_the_results": {"doubts": ["By r²SCAN+rVV10 at 250 °C its product mostly falls back, so its rate of crossing is an upper limit on its decomposing by this path.", "In C₄H₉S* → C₄H₉* + S* nothing was followed to the gas. Its products were reached by no joined path, and may still lie far above their lowest places. So the molecule may decompose nearly as fast as it crosses that top.", "Its reaction energy is that of a lower form of the product, to which no way was calculated.", "The layer is crowded, in that its weakest molecule gains 0.7 eV less than a lone one in r²SCAN+rVV10. Any one molecule's loss can relieve that, so a fast loss may only thin the layer."]}}, "loss_by_H₂": {"equation": "C₄H₉S* + H₂ → BuSH + H*", "doubts": ["Some of these results are doubtful; see the notes after them."], "reaction_energy_with_the_by_product_in_the_gas_eV": {"r²SCAN+rVV10": 1.88, "rev-vdW-DF2": 1.78, "optB88-vdW": 2.0, "spread": "0.22 eV (12%)"}, "vibrations": "calculated", "log10_rate_per_molecule_per_second": {"r²SCAN+rVV10": [-17.1, -10.2, -5.9], "rev-vdW-DF2": [-13.7, -7.8, -4.8], "optB88-vdW": [-15.5, -9.7, -6.6], "spread": [3.4, 2.4, 1.8]}, "notes_on_the_results": {"doubts": ["Its path passes through a minimum at -1.18 eV in r²SCAN+rVV10, and its rate includes the wait there, with another state's vibrations standing in for that minimum's.", "Its saddle is that of one stage of the reaction, and wasn't joined to the reactants and the product, so a higher one may lie on the way.", "The saddle relaxes back to a split H₂, whose energy is known only in r²SCAN+rVV10. The other methods' rates shift that by their median difference in 35 like losses on this face.", "This is of H₂'s binding. No bound state of the whole molecule was found.", "The layer is crowded, in that its weakest molecule gains 0.7 eV less than a lone one in r²SCAN+rVV10. Any one molecule's loss can relieve that, so a fast loss may only thin the layer."]}}}, "SiOCH": {"no_layer": "No layer was built, since by r²SCAN+rVV10 the whole molecule leaves within a second even at 100 °C, and no reaction that was found would leave a lasting product within an hour at 1 kPa and up to 400 °C."}}, "precursor_on_a_full_layer": {"Mo(110)": {"note": "These take the layer as given, though r²SCAN+rVV10 doesn't show it to stay at 150 or 250 or 350 °C.", "cell": "1.54 nm², with 214 atoms in the slab and its layer, 2×2 k-points and a cutoff of 510 eV", "whole_molecule": {"held_by": "no bond or hydrogen bond, going by distances", "shortest_distances_Å": {"its H to an inhibitor's H": 2.24}, "height_of_its_Ru_above_the_undisturbed_layer's_highest_heavy_atom_Å": 3.5, "bader_charge_of_the_bound_molecule_e": 0.01, "binding_energy_eV": {"r²SCAN+rVV10": -0.52, "rev-vdW-DF2": -0.44, "optB88-vdW": -0.66, "spread": "0.22 eV (42%)"}, "vibrations": "estimated", "desorption": {"log10_rate_constant_per_second": {"r²SCAN+rVV10": ["at once", "at once", "at once"], "rev-vdW-DF2": ["at once", "at once", "at once"], "optB88-vdW": [11.8, 13.0, "at once"]}}}}}, "precursor_on_a_layer_with_one_molecule_missing": {"Mo(110)": {"note": "These take the layer as given, though r²SCAN+rVV10 doesn't show it to stay at 150 or 250 or 350 °C.", "cell": "1.54 nm², with 200 atoms in the slab and its layer, 2×2 k-points and a cutoff of 510 eV", "whole_molecule": {"held_by": "no bond or hydrogen bond, going by distances", "shortest_distances_Å": {"its H to an inhibitor's H": 2.26}, "height_of_its_Ru_above_the_undisturbed_layer's_highest_heavy_atom_Å": 3.6, "bader_charge_of_the_bound_molecule_e": 0.01, "binding_energy_eV": {"r²SCAN+rVV10": -0.69, "rev-vdW-DF2": -0.62, "optB88-vdW": -0.87, "spread": "0.25 eV (36%)"}, "vibrations": "estimated", "desorption": {"log10_prefactor_per_second_at_250_C": 18.2, "log10_rate_constant_per_second": {"r²SCAN+rVV10": [11.4, 12.7, "at once"], "rev-vdW-DF2": [12.2, "at once", "at once"], "optB88-vdW": [9.2, 10.9, 12.1], "spread": [3.0, null, null]}}}, "fastest_reaction_by_r²SCAN+rVV10_at_250_C": {"equation": "Ru(EtCp)₂ → C₁₄H₁₇Ru* + H*, by C–H scission", "doubts": ["Some of these results are doubtful; see the notes after them."], "sort": "scission of one of its C–H bonds", "lengths_at_its_top_Å": {"C–H, parting": 1.6}, "reaction_energy_eV": {"r²SCAN+rVV10": 0.29, "rev-vdW-DF2": 0.57, "optB88-vdW": 0.26, "spread": "0.31 eV (107%)"}, "vibrations": "estimated", "log10_prefactor_per_second_at_250_C": 12.4, "notes_on_the_results": {"doubts": ["By r²SCAN+rVV10 at 250 °C its H could return within a second, so its rate holds only if that H is carried off.", "Its saddle wasn't followed down to the reactants and the products.", "The search moved inhibitors by up to 1.5 Å across the face, and the energies include that. No barrier to those moves was calculated, so the layer may block more than this shows."]}}}}, "comparison": {"about": "These are calculated steps on ideal slabs, and no forecast of whether or where a film grows, even where the methods agree. A rule that we built on such steps called 22 of 50 published cases of selective deposition rightly (44%), where always saying “no selectivity” gets 25. What follows comes from the same states as the rates above. The precursor's uptake is how often an empty site gains it for at least a second. Where the bound molecule stays that long, every collision is assumed to count, less any that a calculated saddle before that state turns back. Otherwise it's the collisions times the chance of its likeliest reaction that leaves its central atom there. It has a range where a product can fall back or carry that atom off, or where the whole molecule, if it ignored its neighbours, would fill most sites but leaves within a second, as the further step that uses that state up takes a second or no time. Where r²SCAN+rVV10 has a by-product leave within that second, its calculated exit is the further step, and gives no range. By our own criterion the inhibitor stays where a lone molecule takes the layer's form within 100 s at 100 Pa, and then can't return to the gas within a second. A form that loses an H to a metal, or an acidic one to a bare metallic nitride's N or a metal's adsorbed O (whose hop to the metal is assumed), stays instead unless it's over 0.2 eV uphill in free energy, with that H adsorbed or gone as H₂ at 0.1 Pa, and always where we lack the H's energy. The layer is then taken to be complete, unless heat removes one of its molecules, or takes one over the top of a scission on a metal (other than a β hydrogen's), within a second, which may only thin it, and the precursor then has no rate. Nor has it where a form that wouldn't last crosses such a top, or loses one of two fragments other than H, sooner than it returns to the gas. Otherwise, where no form stays the surface is taken to be clean, though a few molecules may still break there, and where only another form does, whose layer wasn't calculated, the precursor has no rate. A layer is full by our own cut-off on what a further molecule gains, and a missing molecule's site is as it was before the inhibitor came. Further bonds, cross-links and reactions of a molecule's leftover ligands are left out, and only a few sorts of loss were searched. A form that has given off a by-product is assumed not to return, though on a hydroxylated oxide it might, by taking a neighbouring OH's proton.", "the_inhibitor's_fate": {"Mo(110)": {"r²SCAN+rVV10": ["thins or decomposes", "thins or decomposes", "thins or decomposes"], "rev-vdW-DF2": ["thins or decomposes", "thins or decomposes", "thins or decomposes"], "optB88-vdW": ["thins or decomposes", "thins or decomposes", "thins or decomposes"]}, "SiOCH": {"r²SCAN+rVV10": ["reacts too slowly to stay", "reacts too slowly to stay", "reacts too slowly to stay"], "rev-vdW-DF2": ["reacts too slowly to stay", "reacts too slowly to stay", "reacts too slowly to stay"], "optB88-vdW": ["reacts too slowly to stay", "reacts too slowly to stay", "reacts too slowly to stay"], "HSE06-D3(BJ)": ["reacts too slowly to stay", "reacts too slowly to stay", "reacts too slowly to stay"], "ωB97M-V": ["reacts too slowly to stay", "reacts too slowly to stay", "reacts too slowly to stay"]}}, "log10_of_the_precursor's_uptake_on_Mo(110)_over_that_on_SiOCH": {"without the inhibitor": {"r²SCAN+rVV10": ["18.8 to 22.8", 18.6, 15.6], "rev-vdW-DF2": ["19.1 to 22.0", 17.8, 15.0], "optB88-vdW": ["14.4 to 18.1", 14.7, 12.4], "spread": [4.7, 3.9, 3.2]}}, "at_250_C": {"without the inhibitor": "By r²SCAN+rVV10, on Mo(110) the precursor binds by 3.4 eV and stays, and is assumed to be taken up at every collision, which is an upper limit, as any barrier on its way in is left out. On Mo(110) its bound state already has a bond far longer than in the gas, and so is partly reacted. On SiOCH the precursor is taken up by reacting (O–H* + Ru(EtCp)₂ → O–Ru(EtCp)* + EtCpH), at under 10^-10 s⁻¹. On SiOCH part of that reaction's way has no calculated top, so the rate may be too high. Its calculated uptake is at least tenfold faster on Mo(110) by all 3 methods."}}, "run_times": {"about": "Measured hours of all the calculations that this pair draws on, most of which other records share. A card is a GPU.", "programs": ["dft", "dft", "PET-MAD-S 1.6.0", "simple-dftd3 1.7"], "r²SCAN+rVV10": {"core_hours": 2008.13, "card_hours": 0.47}, "rev-vdW-DF2": {"core_hours": 232.38}, "optB88-vdW": {"core_hours": 241.3}, "HSE06-D3(BJ)": {"core_hours": 0.17, "card_hours": 0.06}, "ωB97M-V": {"core_hours": 0.43, "card_hours": 0.14}, "searches, and other runs": {"core_hours": 691.65, "card_hours": 0.24}}}